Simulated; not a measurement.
{"formula": "KInS2", "space_group": "C2/c", "property": "an insulator's quasiparticle gap, as photoemission measures it", "method": {"name": "G₀W₀, starting from the crystal as relaxed in r²SCAN+rVV10", "program": "dft", "settings": {"start": "PBE"}, "as_run": ["G₀W₀ from PBE, by the DFT code, on the structure that r²SCAN+rVV10 relaxed in the DFT code, with the screening's full dependence on frequency and without spin–orbit coupling or phonons."], "by_quantity": ["band gap, least direct gap: G₀W₀ from PBE"], "in_general": "One step of many-body perturbation theory corrects a starting functional's band edges for screened exchange and correlation. Excitons, phonons and spin–orbit coupling, which usually lower absorption edges, are left out. Started from r²SCAN it averaged 0.1 eV above 24 simple solids' measured gaps, and started from HSE06 0.3, scattering by 0.2. From r²SCAN, shallow filled d levels left gaps too narrow, by 1.4 eV in CuCl and 0.5 in ZnO, probably partly because our basis is incomplete. The DFT code calculates the quasiparticle levels. Our own scripts extrapolate them in plane waves and k-points, interpolate the corrections onto the crystal's denser bands, and for heavy atoms may estimate spin–orbit coupling from its effect in r²SCAN.", "caveats": ["One step of GW depends on its start. From PBE it usually leaves gaps too narrow, most with shallow filled d levels, or where it more than doubles PBE's gap."]}, "notes": ["G₀W₀ from PBE, by the DFT code, on the structure that r²SCAN+rVV10 relaxed in the DFT code, with the screening's full dependence on frequency and without spin–orbit coupling or phonons."], "structure": {"cell": {"a": 10.991, "b": 10.99, "c": 14.999, "beta": 101.72}, "sites": [["K", "8f", 0.0412, 0.1966, 0.3819], ["K", "8f", 0.2089, 0.4506, 0.1195], ["In", "8f", 0.0992, 0.1827, 0.6549], ["In", "8f", 0.1497, 0.4309, 0.8479], ["S", "4e", 0, 0.4336, 0.25], ["S", "4e", 0, 0.9536, 0.25], ["S", "8f", 0.0443, 0.3146, 0.9494], ["S", "8f", 0.2008, 0.0627, 0.5522], ["S", "8f", 0.2387, 0.1959, 0.2447]], "relaxed_in": "r²SCAN+rVV10", "starting_structure": "a measured one from the Crystallography Open Database"}, "values": {"band_gap_by_G₀W₀_from_PBE_in_eV": 3.62, "least_direct_gap_by_G₀W₀_from_PBE_in_eV": 3.62, "excess_of_the_least_direct_gap_over_the_band_gap_by_G₀W₀_from_PBE_in_eV": 0}, "notes_on_the_results": {"notes": ["Band gap by G₀W₀: 3.62 eV, direct, at Γ. Other k-points, in another valley or along a flat band, lie so near an edge in energy that whether the gap is direct is too close to tell. Taken at face value, the valence band is 0.04 eV lower at a point near k = (0.25, 0.17, −0.5) than at Γ. Here k is in the reciprocal axes of the conventional cell.", "In PBE, G₀W₀'s two edge states lie 2.21 eV apart. With bare exact exchange in place of PBE's exchange and correlation they would lie 9.1 eV apart, so screening takes back 5.5 eV. The quasiparticles' weights Z are 0.75 at the top and 0.80 at the bottom.", "Convergence: 9 k-points, with the screening and the empty bands cut off at 100 eV, give an unconverged 3.53 eV. Extrapolating the mesh, from 4 and 9 points, changes that by +0.02 eV. Extrapolating the basis, by runs with harder PAW files and cutoffs of up to 260 eV on a coarser mesh, and by a remainder that is fitted to higher cutoffs in small cells, changes it by +0.07 eV. The numerical error is about ±0.06 eV, mostly from the basis.", "Spin–orbit coupling changes r²SCAN's gap by under 0.02 eV."], "on_the_method": {"caveats": ["The numerical error is about ±0.06 eV, mostly from the basis."], "uncertainty_of_the_calculation": {"band gap": "0.06 eV"}}}, "run_times": {"this_calculation": ["G₀W₀@PBE quasiparticle energies with their ground state, 2 runs (32 atoms): 3.3 min (1 k-point, 2,335 bands, 105 eV screening cutoff) and 10 min (4 k-points, 2,150 bands, 100 eV screening cutoff) on 16 vCPUs (AMD EPYC).", "G₀W₀@PBE quasiparticle energies with their ground state, 3 runs (32 atoms): from 8.1 min (1 k-point, 4,437 bands, 165 eV screening cutoff) to 27 min (1 k-point, 8,612 bands, 260 eV screening cutoff) on 60 vCPUs (AMD EPYC), summing to 50 min.", "G₀W₀@PBE quasiparticle energies with their ground state (32 atoms, 1 k-point, 2,150 bands, 100 eV screening cutoff): 28 min on 4 vCPUs (Intel Xeon).", "r²SCAN+rVV10 single point with band energies (32 atoms, 16 k-points, bands at 3 k-points): 7 s on 16 vCPUs (AMD EPYC).", "r²SCAN single point (32 atoms, 16 k-points): 29 s on 4 vCPUs (Intel Xeon).", "r²SCAN single point (32 atoms, 48 k-points): 11 s on 16 vCPUs (AMD EPYC).", "r²SCAN single point with band energies, 2 runs (32 atoms, 16 k-points): 7 s (bands at 5 k-points) and 29 s (bands at 51 k-points) on 16 vCPUs.", "r²SCAN+SOC single point with band energies (32 atoms, 16 k-points, with a search for the band edges over many further k-points): 32 s on 16 vCPUs (AMD EPYC).", "Together these used 56 vCPU-hours."]}}